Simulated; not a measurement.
{"series": "Ions by the loss of Cl from GaClₙ, in the gas", "what_changes": "the number of Cl ligands, n", "about": "These values are gathered from the members' own records, and the series may have further members that aren't given here. A pair of members is compared in the methods that have both. The methods disagree on it if two put it in opposite orders, each by more than any stated margin, and it's otherwise too close to tell if one is within that margin. Signs are counted likewise. A percentage is null where the mean size is within the margin. Agreement between methods doesn't show that they're right.", "quantities": [{"quantity": "the threshold at 0 K of dissociative attachment, with the electron on what is lost, in eV", "methods_and_checks": ["A threshold is the least energy that an electron has to bring for the parts at rest, with no barrier or resonance calculated, and a negative one means that the step gives out energy. Single points in PySCF, in a triple-zeta basis with diffuse functions (quadruple zeta for CCSD(T)), on ωB97X-D3(BJ) structures, with a shared spin–orbit shift and, unless the value is vertical, zero-point energy. A member may never have been made. Each ion has the lowest form that any start reached. Other isomers weren't searched for, and may lie lower. Thresholds of attachment aren't checked against measurements."], "members": [{"member": "e⁻ + GaCl → Ga + Cl⁻", "ωB97M-V": 1.17, "PBE0-D3(BJ)": 1.21, "r²SCAN-D4": 1.23, "B2GP-PLYP-D3(BJ)": 1.23, "CCSD(T)": 1.19}, {"member": "e⁻ + GaCl2 → GaCl + Cl⁻", "ωB97M-V": -1.62, "PBE0-D3(BJ)": -1.41, "r²SCAN-D4": -1.33, "B2GP-PLYP-D3(BJ)": -1.5, "CCSD(T)": -1.57}], "agreement": {"margin": 0.05, "all methods": {"on_each_member's_sign": {"agree": 2, "disagree": 0}, "on_each_pair's_order": {"agree": 1, "disagree": 0}}, "PBE0-D3(BJ) against ωB97M-V": {"on_each_member's_sign": {"agree": 2, "disagree": 0}, "on_each_pair's_order": {"agree": 1, "disagree": 0}, "mean_difference": 0.125, "mean_absolute_difference_as_percent_of_the_mean_size": 9.0, "mean_absolute_difference_in_changes_between_members_as_percent_of_their_mean_size": 6.1}, "r²SCAN-D4 against ωB97M-V": {"on_each_member's_sign": {"agree": 2, "disagree": 0}, "on_each_pair's_order": {"agree": 1, "disagree": 0}, "mean_difference": 0.175, "mean_absolute_difference_as_percent_of_the_mean_size": 12.5, "mean_absolute_difference_in_changes_between_members_as_percent_of_their_mean_size": 8.2}, "B2GP-PLYP-D3(BJ) against ωB97M-V": {"on_each_member's_sign": {"agree": 2, "disagree": 0}, "on_each_pair's_order": {"agree": 1, "disagree": 0}, "mean_difference": 0.09, "mean_absolute_difference_as_percent_of_the_mean_size": 6.5, "mean_absolute_difference_in_changes_between_members_as_percent_of_their_mean_size": 2.2}, "CCSD(T) against ωB97M-V": {"on_each_member's_sign": {"agree": 2, "disagree": 0}, "on_each_pair's_order": {"agree": 1, "disagree": 0}, "mean_difference": 0.035, "mean_absolute_difference_as_percent_of_the_mean_size": 2.5, "mean_absolute_difference_in_changes_between_members_as_percent_of_their_mean_size": 1.1}}}, {"quantity": "the threshold at 0 K of dissociative ionisation, in eV", "methods_and_checks": ["A threshold is the least energy that an electron has to bring for the parts at rest, with no barrier or resonance calculated, and a negative one means that the step gives out energy. Single points in PySCF, in a triple-zeta basis with diffuse functions (quadruple zeta for CCSD(T)), on ωB97X-D3(BJ) structures, with a shared spin–orbit shift and, unless the value is vertical, zero-point energy. A member may never have been made. Each ion has the lowest form that any start reached. Other isomers weren't searched for, and may lie lower. The check that follows covers only the members that are marked as within it. On 16 measured thresholds of dissociative ionisation (of halomethanes, three hydrides and three carbonyls), ωB97M-V is off by a mean of 0.25 eV (2.1%), which passes the limit of 3% that was set beforehand, as do its trends."], "members": [{"member": "e⁻ + GaCl → Ga⁺ + Cl + 2 e⁻", "ωB97M-V": 10.67, "PBE0-D3(BJ)": 10.77, "r²SCAN-D4": 10.96, "B2GP-PLYP-D3(BJ)": 10.69, "CCSD(T)": 10.69}, {"member": "e⁻ + GaCl2 → GaCl⁺ + Cl + 2 e⁻", "ωB97M-V": 11.89, "PBE0-D3(BJ)": 11.92, "r²SCAN-D4": 12.07, "B2GP-PLYP-D3(BJ)": 11.85, "CCSD(T)": 11.89}], "agreement": {"margin": 0.05, "all methods": {"on_each_member's_sign": {"agree": 2, "disagree": 0}, "on_each_pair's_order": {"agree": 1, "disagree": 0}}, "PBE0-D3(BJ) against ωB97M-V": {"on_each_member's_sign": {"agree": 2, "disagree": 0}, "on_each_pair's_order": {"agree": 1, "disagree": 0}, "mean_difference": 0.065, "mean_absolute_difference_as_percent_of_the_mean_size": 0.6, "mean_absolute_difference_in_changes_between_members_as_percent_of_their_mean_size": 5.7}, "r²SCAN-D4 against ωB97M-V": {"on_each_member's_sign": {"agree": 2, "disagree": 0}, "on_each_pair's_order": {"agree": 1, "disagree": 0}, "mean_difference": 0.235, "mean_absolute_difference_as_percent_of_the_mean_size": 2.1, "mean_absolute_difference_in_changes_between_members_as_percent_of_their_mean_size": 9.0}, "B2GP-PLYP-D3(BJ) against ωB97M-V": {"on_each_member's_sign": {"agree": 2, "disagree": 0}, "on_each_pair's_order": {"agree": 1, "disagree": 0}, "mean_difference": -0.01, "mean_absolute_difference_as_percent_of_the_mean_size": 0.3, "mean_absolute_difference_in_changes_between_members_as_percent_of_their_mean_size": 4.9}, "CCSD(T) against ωB97M-V": {"on_each_member's_sign": {"agree": 2, "disagree": 0}, "on_each_pair's_order": {"agree": 1, "disagree": 0}, "mean_difference": 0.01, "mean_absolute_difference_as_percent_of_the_mean_size": 0.1, "mean_absolute_difference_in_changes_between_members_as_percent_of_their_mean_size": 1.6}}}, {"quantity": "the threshold at 0 K of dissociative attachment, with the electron on what remains, in eV", "methods_and_checks": ["A threshold is the least energy that an electron has to bring for the parts at rest, with no barrier or resonance calculated, and a negative one means that the step gives out energy. Single points in PySCF, in a triple-zeta basis with diffuse functions (quadruple zeta for CCSD(T)), on ωB97X-D3(BJ) structures, with a shared spin–orbit shift and, unless the value is vertical, zero-point energy. A member may never have been made. Each ion has the lowest form that any start reached. Other isomers weren't searched for, and may lie lower. Thresholds of attachment aren't checked against measurements."], "members": [{"member": "e⁻ + GaCl → Ga⁻ + Cl", "note": "One determinant may give only part of the spin–orbit lowering of the free Ga⁻, so thresholds that produce it may be too high.", "ωB97M-V": 4.58, "PBE0-D3(BJ)": 4.4, "r²SCAN-D4": 4.38, "B2GP-PLYP-D3(BJ)": 4.57, "CCSD(T)": 4.46}, {"member": "e⁻ + GaCl2 → GaCl⁻ + Cl", "ωB97M-V": 1.81, "PBE0-D3(BJ)": 1.84, "r²SCAN-D4": 1.92, "B2GP-PLYP-D3(BJ)": 1.84, "CCSD(T)": 1.77}], "agreement": {"margin": 0.05, "all methods": {"on_each_member's_sign": {"agree": 2, "disagree": 0}, "on_each_pair's_order": {"agree": 1, "disagree": 0}}, "PBE0-D3(BJ) against ωB97M-V": {"on_each_member's_sign": {"agree": 2, "disagree": 0}, "on_each_pair's_order": {"agree": 1, "disagree": 0}, "mean_difference": -0.075, "mean_absolute_difference_as_percent_of_the_mean_size": 3.3, "mean_absolute_difference_in_changes_between_members_as_percent_of_their_mean_size": 7.6}, "r²SCAN-D4 against ωB97M-V": {"on_each_member's_sign": {"agree": 2, "disagree": 0}, "on_each_pair's_order": {"agree": 1, "disagree": 0}, "mean_difference": -0.045, "mean_absolute_difference_as_percent_of_the_mean_size": 4.9, "mean_absolute_difference_in_changes_between_members_as_percent_of_their_mean_size": 11.2}, "B2GP-PLYP-D3(BJ) against ωB97M-V": {"on_each_member's_sign": {"agree": 2, "disagree": 0}, "on_each_pair's_order": {"agree": 1, "disagree": 0}, "mean_difference": 0.01, "mean_absolute_difference_as_percent_of_the_mean_size": 0.6, "mean_absolute_difference_in_changes_between_members_as_percent_of_their_mean_size": 1.4}, "CCSD(T) against ωB97M-V": {"on_each_member's_sign": {"agree": 2, "disagree": 0}, "on_each_pair's_order": {"agree": 1, "disagree": 0}, "mean_difference": -0.08, "mean_absolute_difference_as_percent_of_the_mean_size": 2.5, "mean_absolute_difference_in_changes_between_members_as_percent_of_their_mean_size": 2.9}}}]}